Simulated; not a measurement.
{"formula": "HfCo2Zn", "space_group": "Fm-3m", "property": "magnetic ordering temperature, exchange couplings and magnons", "method": {"name": "r²SCAN linear response, with a classical Monte Carlo", "program": "The DFT code and UppASD 6.0.2"}, "notes": ["The spins are turned slightly, with all the electrons free to relax, and the energy is mapped on E = −Σ J e·e over pairs of unit vectors, so a positive J favours parallel spins.", "The Curie–Weiss temperature is much rougher than an ordering temperature, and can have the wrong sign where couplings compete.", "A coupling's neighbours are the number of such pairs that an atom of its first site has, on average.", "The values leave out spin–orbit coupling.", "The remaining notes are on the crystal's structure and ground state.", "r²SCAN can give a metal moments that are too large, or that the real one lacks, and can choose the wrong order."], "caution": "Some of these results are doubtful; see the notes after them.", "values": {"neel_temperature_K": 466, "mean_field_temperature_K": 591, "curie_weiss_temperature_K": -522, "model_keeps_the_order": true, "magnon_bandwidth_meV": 605, "fastest_magnon_speed_km_per_s": 180, "mean_spins_with_what_they_induce_μB": {"Co": 0.79}, "chief_couplings": [{"pair": "Co–Co", "distance_Å": 3.0, "neighbours": 4, "spins": "parallel", "J_meV": 9.7}, {"pair": "Co–Co", "distance_Å": 3.0, "neighbours": 2, "spins": "opposed", "J_meV": -5.2}, {"pair": "Co–Co", "distance_Å": 4.25, "neighbours": 12, "spins": "67% opposed", "J_meV": -8.8}, {"pair": "Co–Co", "distance_Å": 5.2, "neighbours": 8, "spins": "opposed", "J_meV": -11.0}, {"pair": "Co–Co", "distance_Å": 6.01, "neighbours": 4, "spins": "parallel", "J_meV": 7.5}, {"pair": "Co–Co", "distance_Å": 6.01, "neighbours": 2, "spins": "parallel", "J_meV": -3.7}, {"pair": "Co–Co", "distance_Å": 6.72, "neighbours": 8, "spins": "parallel", "J_meV": -0.5}, {"pair": "Co–Co", "distance_Å": 6.72, "neighbours": 16, "spins": "half opposed", "J_meV": 0.3}, {"pair": "Co–Co", "distance_Å": 7.36, "neighbours": 16, "spins": "opposed", "J_meV": 0.9}, {"pair": "Co–Co", "distance_Å": 7.36, "neighbours": 8, "spins": "parallel", "J_meV": 0.1}, {"pair": "Co–Co", "distance_Å": 9.01, "neighbours": 2, "spins": "opposed", "J_meV": -1.8}, {"pair": "Co–Co", "distance_Å": 9.01, "neighbours": 28, "spins": "29% opposed", "J_meV": 0.0}]}, "structure": {"cell": {"a": 6.009}, "sites": [["Hf", "4a", 0, 0, 0], ["Co", "8c", 0.25, 0.25, 0.25], ["Zn", "4b", 0.5, 0.5, 0.5]], "relaxed_in": "r²SCAN", "starting_structure": "a calculated one from the Open Quantum Materials Database"}, "ground_state": {"method": "r²SCAN", "program": "dft", "energy_above_hull_meV_per_atom": 0, "magnetic_order": "antiferromagnetic"}, "notes_on_the_results": {"notes": ["The state that began with all its spins parallel has lost its moments, and lies 68 meV per spin above this order in r²SCAN, which is far less than parallel spins do in the model. So its spins don't follow the model, and none of these values can be relied on.", "In this calculation it is a metal.", "All of one atom's couplings add up to: Co +192 meV. In such a sum each counts as positive where it favours this order. The model fades them out between 12 and 24 Å, and each sum is of the faded ones, though the chief couplings are given whole. Pairs that the crystal's symmetry relates have different couplings in this order, which no Heisenberg model on a rigid lattice would give. One cause may be that the order strains the cell, so that the pairs' lengths differ from those listed by up to 0.13 Å. The couplings are therefore averaged for all but the magnons, and then add up to: Co +153 meV. In the model, parallel spins lie 144 meV per spin above this order, with the structure held.", "In the model this order is stable against every small turn, so no spiral, canting or other order lies lower.", "Moments this small change their size as they turn, which the model leaves out, so the temperatures may be wrong by a factor of two or more. Couplings that oppose this order cancel 30% of those that favour it. The Monte Carlo's figure is sensitive to errors in that share.", "The magnons are from linear spin-wave theory without anisotropy. The higher magnons would be broadened by the electrons' spin flips. The model holds these small moments at a fixed size, so its magnons may be far off.", "The response is on a k-mesh of 864 points, with a smearing of 0.1 eV.", "A metal's distant couplings converge slowly. In our test on 142 metals of up to 16 atoms, by the force theorem, a k-mesh 1.5 times as fine, with the couplings faded out by 36 Å, changed the mean-field temperature by a median 1%. It changed those stiffnesses and magnon speeds that we would give as values by a median 3%, and one in ten by over 14%, and it reversed the order's stability against small turns in 9 of the metals.", "The remaining notes are on the crystal's structure and ground state.", "In its magnetic order, a distortion strains the crystal by up to 2.1%, which is averaged out in the structure that is given."]}, "run_times": {"this_property": ["r²SCAN single point (8 atoms, 150 k-points, spin-polarised, light settings): 9 s on 4 vCPUs (AMD EPYC).", "r²SCAN single point with exchange couplings (8 atoms, 864 k-points, spin-polarised): 7.5 min on 8 vCPUs (Intel Xeon).", "UppASD, classical Heisenberg Monte Carlo temperature scan with the model's ground state and spin waves (4 spins and 4,256 couplings per cell, supercells of some thousands of spins): 6.0 min on 4 vCPUs (AMD EPYC).", "Together these used 85 vCPU-minutes."]}}